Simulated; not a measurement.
{"material": "amorphous SiO₂/largely crystalline HfO₂ with an oxide layer of 75% Ti and 25% Tc", "family": "dipole layers between amorphous silica and largely crystalline hafnia", "design": {"dopant": "Tc", "codopant": "Ti", "share": 75}, "added_cations_1e14_per_cm2": {"Tc": 1.81, "Ti": 5.44}, "method": "Learned potentials made this structure. NEP89 quenched the two films, and PET-MAD relaxed them, and then, with every mass set to 25 u, melted the middle of the stack at 5000 K, held it at 3200 K for 4.5 ps, cooled it to 1400 K in 9 ps and then to 100 K, and relaxed it. r²SCAN at 500 eV (PAW, Γ point, dipole correction) then relaxed it for up to 12 steps, towards 0.12 eV/Å. Atoms tagged 0 stayed where the potentials put them, and those tagged 2 moved as one body. The undoped stacks' and crystalline oxides' values were calculated beforehand in the DFT code, with the same PAW files. A threshold shift is the vacuum step of a blank, which is the same stack with a layer of HfO₂, less this stack's. In trials with Tc alone, no chain of bonds joined the silica to the hafnia in 8 of 11 cells. The shift of such a cell is that of two separate faces with the oxide between them, and not of a bonded gate stack.", "check_against_measurements": "This method missed its check: for six elements, differences between mean shifts were 0.32 V off, where 0.25 was allowed and predicting no change gives 0.44. That supports a large change's direction, and not its size. The other quantities are unchecked. No measured shift was compared for Tc. Measured with Ti alone, in other stacks: about +0.25 V for 1 nm of its oxide (Maeng et al., Applied Physics Letters 96, 082905, 2010).", "limits": "There is no silicon channel, gate metal or fixed charge, and the layer was put at the interface by hand. The potentials have no explicit long-range electrostatics. PET-MAD's energies favour large dipoles more than r²SCAN's do, so it probably exaggerates differences between layers. The slab's free faces can set its gap. The melt's height is fixed by an assumed volume for each oxide, which the added thickness mostly repeats.", "note": "This is one small glass. Its step scatters from glass to glass by 0.6 to 1.2 V, depending on the layer, so only the mean of many is a prediction. A state's shares are as the DFT code divides it among the atoms, and another division would give other shares.", "zero_of_the_shifts": "The blank only adds HfO₂ to HfO₂, which should shift nothing, yet its vacuum step lies 0.26 ± 0.05 V from that of the stack with no layer, for an unknown cause. So the zero of these shifts is unsure by about that much, and those from the blank were mostly more negative than the measured ones.", "threshold_shift_of_all_cells_V": {"mean": -0.349, "standard_error": 0.079, "cells": 114, "mean_from_the_stack_with_no_layer": -0.101}, "r2SCAN": {"vacuum_step_hafnia_less_silica_eV": -1.602, "slab_gap_eV": 1.941, "highest_filled_state_shares": {"O": 0.92, "Si": 0.0, "Hf": 0.04, "Tc": 0.01, "Ti": 0.03}, "lowest_empty_state_shares": {"O": 0.5, "Si": 0.0, "Hf": 0.02, "Tc": 0.48, "Ti": 0.0}, "threshold_shift_V": 0.013, "largest_force_left_eV_per_angstrom": 0.051, "dopants": {"Tc": {"effective_coordination_number": 3.86, "oxygen_bond_angstrom": 1.71, "share_of_its_oxygens_on_Si": 0.12, "share_of_its_oxygens_on_Hf": 0.25}, "Ti": {"effective_coordination_number": 4.22, "oxygen_bond_angstrom": 1.851, "share_of_its_oxygens_on_Si": 0.23, "share_of_its_oxygens_on_Hf": 0.69}}, "Si_O_Si_bridges": 44, "oxygens_on_one_Si": 8, "O_O_bonds": 0}, "structure_from_the_learned_potentials": {"cell_angstrom": [10.5, 10.5, 30.0], "elements": "O Si O O Si O O O O O O O Si Si O O Si Si O O Si O O O O O O Si Si O Si Si O Si Si Si O Si O O O Si Si O O O O O Si Si O O Si Si O O O O O O Si O O O O Si O O O O Si O O O O Hf O O Hf O O O O O O O Hf O O O O O O Hf O O O O Hf O O O Hf Hf O O Hf Hf O O O O O O O O Hf O Hf O Hf Hf O Hf O Hf O Hf O Hf Hf O Hf O O Hf O Hf Hf O O Hf O Hf O O O O Tc O Ti O O O Ti O O O Ti O Ti O O Ti O O O O Ti Tc O", "tags": "111010100010011100000100100111111011000101011111000100100001010010110010122222112211112221212122112212111122211111121222122221212111212122211211111111111111111111111111111", "positions_angstrom": [[1.845, 3.489, 9.983], [9.738, 8.736, 11.491], [0.003, 1.578, 10.281], [10.174, 3.996, 5.33], [4.273, 1.005, 10.5], [6.128, 1.006, 5.808], [5.738, 3.278, 12.725], [4.032, 7.667, 8.431], [0.287, 7.834, 7.646], [8.171, 8.088, 7.995], [2.874, 8.998, 13.178], [9.475, 1.37, 5.721], [5.433, 10.312, 6.702], [3.337, 3.43, 9.418], [9.154, 10.243, 11.624], [8.31, 2.261, 11.596], [9.619, 8.668, 8.396], [2.504, 10.096, 6.964], [2.319, 4.42, 5.708], [2.261, 8.677, 6.162], [0.765, 8.012, 6.101], [6.916, 7.089, 10.101], [1.303, 0.606, 6.591], [10.314, 9.224, 5.491], [6.634, 6.154, 12.592], [5.412, 8.695, 6.385], [7.575, 3.194, 5.632], [2.291, 5.223, 13.834], [2.147, 7.948, 12.184], [4.252, 3.993, 10.651], [7.105, 7.464, 11.682], [9.017, 1.096, 10.731], [9.979, 4.182, 9.973], [4.936, 7.294, 7.127], [4.229, 3.294, 12.148], [0.456, 3.092, 10.645], [6.409, 2.52, 7.934], [6.594, 1.3, 8.995], [6.242, 6.45, 7.574], [3.634, 1.829, 9.226], [8.523, 5.543, 8.554], [10.34, 3.521, 13.704], [10.264, 0.127, 6.375], [8.113, 0.977, 9.408], [0.414, 3.225, 12.227], [0.603, 8.432, 12.244], [5.355, 10.074, 15.151], [1.43, 4.22, 20.972], [9.132, 2.937, 6.038], [0.816, 5.0, 5.962], [6.099, 10.469, 8.185], [2.622, 7.928, 10.625], [6.217, 2.586, 6.309], [9.75, 4.507, 8.428], [2.311, 6.455, 12.782], [9.269, 3.171, 7.642], [0.504, 5.069, 7.56], [4.152, 6.164, 6.251], [0.719, 6.55, 5.398], [4.203, 9.896, 10.376], [3.755, 4.588, 6.481], [3.184, 4.026, 13.15], [2.544, 9.824, 8.556], [3.454, 4.271, 8.045], [9.977, 8.513, 9.923], [7.463, 6.754, 8.567], [3.747, 1.722, 11.87], [2.563, 0.671, 15.468], [3.888, 0.28, 6.561], [4.923, 3.544, 5.983], [3.38, 8.783, 9.482], [9.679, 10.195, 7.838], [0.401, 9.5, 14.989], [2.752, 2.447, 22.65], [0.026, 2.438, 22.845], [4.156, 7.688, 23.14], [2.784, 0.69, 24.601], [8.036, 0.69, 24.601], [10.292, 0.753, 19.188], [3.942, 9.01, 18.841], [0.02, 5.935, 22.849], [8.03, 4.189, 24.616], [6.72, 0.708, 20.382], [3.978, 4.275, 21.015], [9.202, 2.542, 19.037], [8.0, 6.272, 15.202], [9.403, 4.185, 23.14], [2.78, 4.187, 24.611], [0.346, 0.683, 24.66], [6.69, 4.06, 20.693], [2.744, 5.932, 22.653], [6.326, 2.468, 15.657], [7.994, 5.933, 22.655], [5.16, 4.205, 19.239], [8.003, 2.449, 22.655], [0.027, 9.433, 22.841], [9.169, 4.188, 21.044], [5.887, 8.027, 17.626], [1.494, 2.438, 24.232], [8.033, 7.686, 24.606], [1.505, 5.265, 18.643], [5.592, 7.693, 24.67], [7.784, 2.404, 20.528], [4.592, 9.242, 16.811], [6.661, 2.761, 18.482], [7.727, 0.587, 17.029], [4.156, 4.189, 23.14], [6.745, 2.441, 24.237], [5.273, 9.438, 22.848], [9.25, 0.697, 21.002], [2.934, 8.487, 16.098], [6.39, 8.742, 12.367], [3.952, 7.59, 20.991], [1.179, 2.14, 19.627], [5.556, 7.518, 14.911], [0.342, 7.686, 24.665], [7.853, 5.902, 20.504], [5.596, 0.689, 24.663], [9.408, 7.684, 23.137], [5.589, 4.189, 24.669], [2.865, 4.836, 17.105], [4.162, 0.691, 23.136], [2.781, 7.686, 24.608], [6.74, 5.938, 24.24], [5.277, 2.442, 22.847], [9.482, 9.453, 16.34], [5.27, 5.941, 22.854], [2.783, 9.289, 20.455], [2.751, 9.436, 22.652], [10.302, 7.823, 19.24], [0.078, 4.071, 19.536], [8.967, 9.522, 18.931], [1.493, 9.433, 24.232], [10.228, 7.937, 17.27], [8.003, 9.436, 22.653], [7.749, 9.553, 20.588], [0.339, 4.185, 24.666], [9.413, 0.685, 23.135], [6.743, 9.438, 24.234], [3.837, 2.616, 19.235], [8.686, 7.633, 11.994], [1.489, 5.933, 24.236], [2.87, 5.595, 15.294], [2.584, 5.852, 20.504], [1.439, 7.494, 20.387], [8.026, 9.097, 15.044], [1.058, 9.738, 19.513], [9.094, 7.748, 20.97], [6.392, 1.658, 17.115], [1.759, 3.191, 16.82], [7.386, 2.58, 13.097], [9.43, 5.894, 19.208], [6.584, 7.925, 20.442], [10.499, 0.674, 17.131], [1.184, 1.705, 16.038], [8.727, 3.68, 13.81], [3.91, 5.97, 18.9], [4.953, 0.755, 17.474], [2.777, 2.486, 20.599], [4.616, 4.086, 17.288], [6.681, 9.695, 14.006], [0.216, 2.235, 14.636], [5.754, 4.793, 14.922], [2.186, 9.494, 14.815], [0.74, 4.794, 14.144], [7.248, 0.89, 13.637], [5.839, 1.426, 10.403], [6.418, 5.885, 19.073], [5.247, 7.446, 19.216], [6.518, 6.188, 14.436], [3.393, 0.68, 20.989]]}, "structure_after_r2SCAN": {"cell_angstrom": [10.5, 10.5, 30.0], "elements": "O Si O O Si O O O O O O O Si Si O O Si Si O O Si O O O O O O Si Si O Si Si O Si Si Si O Si O O O Si Si O O O O O Si Si O O Si Si O O O O O O Si O O O O Si O O O O Si O O O O Hf O O Hf O O O O O O O Hf O O O O O O Hf O O O O Hf O O O Hf Hf O O Hf Hf O O O O O O O O Hf O Hf O Hf Hf O Hf O Hf O Hf O Hf Hf O Hf O O Hf O Hf Hf O O Hf O Hf O O O O Tc O Ti O O O Ti O O O Ti O Ti O O Ti O O O O Ti Tc O", "tags": "111010100010011100000100100111111011000101011111000100100001010010110010122222112211112221212122112212111122211111121222122221212111212122211211111111111111111111111111111", "positions_angstrom": [[1.881, 3.486, 9.999], [9.805, 8.768, 11.479], [0.022, 1.59, 10.253], [10.174, 3.996, 5.33], [4.282, 0.998, 10.49], [6.128, 1.006, 5.808], [5.766, 3.25, 12.74], [4.032, 7.667, 8.431], [0.287, 7.834, 7.646], [8.171, 8.088, 7.995], [3.015, 8.976, 13.12], [9.475, 1.37, 5.721], [5.433, 10.312, 6.702], [3.363, 3.427, 9.415], [9.192, 10.264, 11.611], [8.339, 2.295, 11.551], [9.619, 8.668, 8.396], [2.504, 10.096, 6.964], [2.319, 4.42, 5.708], [2.261, 8.677, 6.162], [0.765, 8.012, 6.101], [6.95, 7.093, 10.111], [1.303, 0.606, 6.591], [10.314, 9.224, 5.491], [6.777, 6.137, 12.603], [5.412, 8.695, 6.385], [7.575, 3.194, 5.632], [2.348, 5.223, 13.818], [2.197, 7.953, 12.17], [4.302, 3.978, 10.637], [7.201, 7.46, 11.679], [9.037, 1.108, 10.702], [10.004, 4.191, 9.971], [4.936, 7.294, 7.127], [4.27, 3.278, 12.133], [0.482, 3.098, 10.634], [6.409, 2.52, 7.934], [6.594, 1.3, 8.995], [6.242, 6.45, 7.574], [3.656, 1.826, 9.214], [8.523, 5.543, 8.554], [10.401, 3.514, 13.704], [10.264, 0.127, 6.375], [8.117, 0.968, 9.396], [0.441, 3.22, 12.218], [0.68, 8.515, 12.234], [5.621, 10.1, 15.19], [1.698, 4.184, 20.919], [9.132, 2.937, 6.038], [0.816, 5.0, 5.962], [6.099, 10.469, 8.185], [2.64, 7.908, 10.608], [6.217, 2.586, 6.309], [9.75, 4.507, 8.428], [2.312, 6.464, 12.781], [9.269, 3.171, 7.642], [0.504, 5.069, 7.56], [4.152, 6.164, 6.251], [0.719, 6.55, 5.398], [4.212, 9.889, 10.365], [3.755, 4.588, 6.481], [3.22, 4.028, 13.116], [2.544, 9.824, 8.556], [3.454, 4.271, 8.045], [10.014, 8.533, 9.914], [7.463, 6.754, 8.567], [3.758, 1.715, 11.861], [2.772, 0.754, 15.334], [3.888, 0.28, 6.561], [4.923, 3.544, 5.983], [3.384, 8.781, 9.472], [9.679, 10.195, 7.838], [0.626, 9.558, 14.966], [3.021, 2.41, 22.601], [0.296, 2.402, 22.796], [4.426, 7.652, 23.091], [3.054, 0.653, 24.552], [8.305, 0.654, 24.553], [10.57, 0.716, 19.144], [4.197, 8.971, 18.806], [0.289, 5.899, 22.8], [8.299, 4.153, 24.567], [7.007, 0.665, 20.297], [4.262, 4.252, 20.959], [9.467, 2.504, 18.992], [8.237, 6.214, 15.165], [9.672, 4.149, 23.092], [3.049, 4.151, 24.562], [0.615, 0.647, 24.611], [6.965, 4.006, 20.61], [3.013, 5.896, 22.604], [6.501, 2.404, 15.615], [8.263, 5.896, 22.606], [5.419, 4.181, 19.163], [8.272, 2.412, 22.606], [0.296, 9.397, 22.792], [9.446, 4.155, 20.993], [6.133, 7.976, 17.578], [1.763, 2.401, 24.184], [8.302, 7.65, 24.557], [1.758, 5.261, 18.605], [5.861, 7.656, 24.621], [8.062, 2.361, 20.479], [4.832, 9.212, 16.803], [6.919, 2.721, 18.38], [7.957, 0.536, 16.988], [4.425, 4.153, 23.091], [7.014, 2.405, 24.188], [5.542, 9.401, 22.8], [9.524, 0.652, 20.955], [3.159, 8.553, 16.057], [6.498, 8.734, 12.38], [4.229, 7.549, 20.943], [1.448, 2.099, 19.586], [5.808, 7.522, 14.908], [0.611, 7.65, 24.616], [8.132, 5.861, 20.452], [5.865, 0.653, 24.614], [9.677, 7.648, 23.088], [5.858, 4.153, 24.62], [3.064, 4.787, 17.049], [4.431, 0.655, 23.088], [3.05, 7.65, 24.559], [7.009, 5.902, 24.192], [5.546, 2.406, 22.799], [9.719, 9.428, 16.327], [5.539, 5.904, 22.805], [3.045, 9.248, 20.415], [3.02, 9.4, 22.603], [10.589, 7.779, 19.184], [0.352, 4.033, 19.484], [9.245, 9.477, 18.866], [1.762, 9.397, 24.184], [10.513, 7.913, 17.214], [8.272, 9.4, 22.604], [8.042, 9.514, 20.535], [0.608, 4.148, 24.618], [9.682, 0.649, 23.086], [7.012, 9.402, 24.186], [4.096, 2.584, 19.182], [8.781, 7.635, 11.981], [1.758, 5.897, 24.188], [2.99, 5.581, 15.257], [2.858, 5.815, 20.46], [1.719, 7.463, 20.347], [8.275, 9.085, 14.993], [1.333, 9.704, 19.47], [9.377, 7.715, 20.916], [6.605, 1.586, 17.062], [1.925, 3.16, 16.788], [7.447, 2.582, 13.071], [9.691, 5.861, 19.159], [6.86, 7.904, 20.388], [10.729, 0.646, 17.103], [1.351, 1.688, 15.962], [8.787, 3.669, 13.815], [4.176, 5.938, 18.85], [5.173, 0.709, 17.5], [3.044, 2.441, 20.549], [4.822, 4.055, 17.233], [6.898, 9.684, 14.001], [0.298, 2.226, 14.622], [5.93, 4.783, 14.944], [2.403, 9.547, 14.76], [0.807, 4.781, 14.154], [7.411, 0.889, 13.614], [5.85, 1.415, 10.408], [6.685, 5.854, 19.039], [5.51, 7.407, 19.184], [6.728, 6.153, 14.446], [3.667, 0.644, 20.938]]}, "run_times": ["melt and quench of 2 cells with the learned potential PET-MAD, 64 runs (171 atoms): 2,274 to 5,690 s each on 4 vCPUs (AMD EPYC, Intel Xeon).", "r²SCAN relaxation, 128 runs (171 atoms): 137 to 883 s each on 16 vCPUs (AMD EPYC, Intel Xeon).", "HSE06 single point, 3 runs (171 atoms): 1,009 to 1,162 s each on 16 vCPUs (AMD EPYC)."]}